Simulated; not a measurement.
{"property": "binding of a point defect to a dislocation", "host": "BAs", "host_structure": "zinc-blende", "dislocation": "30° Shockley partial", "burgers_vector": "1/6⟨112⟩, 1.95 Å long", "line": "⟨110⟩", "glide_plane": "{111}", "core": "B core", "form": "glide set, with its core atoms paired along the line", "defect": "Al in place of B", "series": ["Substitutes for B, and its vacancy, at the 30° Shockley partial (B core) in BAs, by defect", "Al in place of B at the dislocations of BAs, by dislocation"], "definition": "The defect's energy in the perfect crystal less that at its best place found at the core, each over the same cell without it, so that a positive value means attraction. The defect is defined by the atoms added and removed, and may take any shape. The main value has the Fermi level at the middle of each method's own gap, and on each side the charge that HSE06 makes stable there, among those found. The cores' own bands keep their filling.", "cell": "A periodic cell of 576 atoms, 13.5 Å long along the line, has two straight dislocations of opposite sign, joined by a ribbon of intrinsic stacking fault. Each lies 16 Å from the nearest other, and the cell was strained to cancel its mean stress, except along the line. The two cores are chemically unlike, and can carry opposite charges, which shifts each one's electrostatic potential. One dislocation takes the defect.", "method": "Plane-wave PAW DFT in our DFT code, at 0 K, with no vibrations or spin–orbit coupling. Every run has a cutoff of 330 eV (the middle of its fade, and below the program's default for many elements), with our DFT code's larger frozen core for As, and Gaussian smearing of 0.01 eV. r²SCAN relaxed the structures, at its own lattice. The values in HSE06 and a dielectric-dependent r²SCAN hybrid (10.7% exact exchange, which is 1/ε∞ in r²SCAN) are single points on those. Each supercell's energy follows our DFT code's search for lower electronic states, magnetic ones included. The reference is a perfect supercell of 576 atoms with the same length along the line. Forces are under 0.02 eV/Å, at the k-point (¼, ¼, ¼). Charged cells have Kumagai and Oba's correction, with r²SCAN's static permittivity (a mean of 9.4), and the two cells are aligned by the potential at the atoms farthest from the cores. A charge counts only where our own test finds its carriers bound to the defect, and not spread through the cell or along a core. A carrier that only a hybrid's own relaxation would trap is missed.", "search": "At the core the learned potential PET-MAD made 62 relaxations, from unlike sites and from random leaps. At each charge of the main search another learned potential relaxed 41 starts. DFT relaxed 14 structures: the lowest of those and some sites picked for their strain or bonding, and at other charges its own lowest and some with a bond opened. The perfect crystal was searched likewise, with 3 in DFT.", "known_errors": "This kind of calculation missed its small check against measurements. In Si, r²SCAN binds neutral O 44% and neutral B 90% more strongly than measured, and neutral Au 53% more weakly, though measurements average over sites. A weaker check of sites, mostly against images of nitride alloys, passed with 9 of 10: in eight cases in GaN, AlN and diamond (four from one experiment) r²SCAN puts the solute on the observed side of the core, as its size alone would, and in GaN it picks the dislocation that gathers more Al, but not the one that gathers more Mg. Binding energies in other hosts, and the charge levels, are unchecked. In 15 repeats, a cell with 1.8 times the atoms changed r²SCAN's binding by 0.025 eV (3%) on average, and by up to 0.08 eV (20%) for a charged dopant in GaAs. In 5, a longer line changed it by 0.016 eV (1%) on average. In 29 random cases, two searches from different seeds, one twice as wide and neither with exchanges of atoms, gave main values within 0.05 eV in 25. For a vacancy and an interstitial in SiC they differed by 0.6 and 0.7 eV (19 and 66%). In 6 cases the energy at some charge differed by over 0.1 eV, so the other charges and the levels are less sure. On 67 bindings in 14 semiconductors, r²SCAN in VASP differed by 0.024 eV (2%) on average, and at most by 0.18 eV (43%), for Cu in InP. That leaves out five in which VASP ended in another spin state, and those in which it gave no value. In 58 tests of r²SCAN, PBEsol and RPBE on small cells, these settings gave forces within 0.5% of those at 600 eV with the default cores.", "doubts": ["Some of these results are doubtful; see the notes after them."], "charge": {"at_the_core": 0, "in_the_perfect_crystal": 0}, "binding_energy_eV": {"r²SCAN": 0.83, "HSE06": 0.85, "dielectric-dependent r²SCAN hybrid": 0.85}, "agreement": "All find attraction. They span 0.02 eV, or 2% of their mean size.", "by_charge": {"+2": {"r²SCAN at the core": "leaves holes in a band", "r²SCAN in the perfect crystal": "leaves holes in a band"}, "0": {"r²SCAN at the core": "4 As at 2.33–2.36 Å, 0.0 μB", "r²SCAN in the perfect crystal": "4 As at 2.30 Å, 0.0 μB", "binding_eV": {"r²SCAN": 0.83, "HSE06": 0.85}}, "−2": {"r²SCAN at the core": "changes the other dislocation's bonds, probably by passing carriers to it", "r²SCAN in the perfect crystal": "leaves electrons in a band"}}, "charge_levels": {"about": "Transitions between the charges that count, in eV above the perfect crystal's valence edge, so with no shallow, hydrogen-like ones. HSE06 has only the charges that r²SCAN makes stable, or nearly so, in or near its gap, at the core or in the crystal. The core's are given only within the window in which the clean core stays neutral, as judged by the clean array's bands and by opening a bond to trap two carriers.", "r²SCAN": {"crystal's_gap": 1.4, "in_the_perfect_crystal": "none found", "window": [0.11, 0.7], "at_the_core": "none found", "binding_eV_with_the_Fermi_level_at_the_window's_ends": [0.83, 0.83]}, "HSE06": {"crystal's_gap": 1.84, "in_the_perfect_crystal": "none found", "window": [0.12, 1.16], "at_the_core": "none found", "binding_eV_with_the_Fermi_level_at_the_window's_ends": [0.85, 0.85]}}, "by_place": {"about": "r²SCAN's binding at each unlike place that it relaxed, with the charge 0 there and in the perfect crystal.", "columns": ["x from the core's middle (Å)", "y", "the clean site's volume (% over the crystal's)", "nearest atoms", "binding (eV)"], "rows": [[1.6, -2.4, 6.6, "4 As at 2.33–2.36 Å", 0.83], [1.6, -2.5, 5.1, "4 As at 2.32–2.36 Å", 0.73], [2.7, 0.3, 3.9, "4 As at 2.31–2.34 Å", 0.68], [-1.4, -2.4, 4.7, "4 As at 2.29–2.37 Å", 0.66], [0.1, 0.4, -8.0, "1 B + 3 As at 2.11–2.36 Å", 0.39], [-8.7, 8.5, 0.0, "4 As at 2.30 Å", 0.0, "between the dislocations"]]}, "structures_in_r²SCAN": {"about": "Of the main states. Atoms are given in Å from the guest, with z along the line, and at the core y normal to {111}. The crystal's nearest neighbours are 2.07 Å apart. A Löwdin charge depends on its basis, and suits only a comparison of the two places.", "clean_core": {"period_ang": 6.77, "in_6.77_ang_of_line": {"rings_of_3_4_5_or_7_atoms": {"5": 3}, "atoms_without_their_four_usual_neighbours": {"B bonded to 3 As and 1 B": 2}}, "shortest_and_longest_bonds_ang": {"B–As": [2.0, 2.19], "B–B": [1.82, 1.82]}, "least_and_greatest_bond_angle_deg": [87, 130]}, "at_the_core": {"ang_from_the_core's_middle": 2.9, "side": "away from the extra half-plane (stretched)", "clean_site's_Voronoi_volume_percent_over_the_crystal's": 6.6, "clean_site's_neighbours": {"As": 4}, "electron's_potential_energy_at_the_clean_site_over_the_far_atoms'_eV": -0.07, "nearest_atoms": "4 As at 2.33–2.36 Å", "ang_off_its_site": 0.07, "host_atoms_that_moved_over_0.3_bonds": 0, "Lowdin_charge_e": 0.29, "moment_added_to_the_cell_muB": 0.0, "atoms": ["Al 0.00 0.00 0.00", "As 0.24 2.27 0.47", "As 1.14 -0.84 -1.85", "As 1.18 -0.82 1.84", "As -2.20 -0.73 -0.44", "B 1.22 2.78 -1.32", "B -3.08 0.00 1.24", "B 0.11 -0.03 3.42", "B 0.10 -0.05 -3.45", "B 1.04 -2.88 1.64", "B -2.01 -2.82 -0.32", "B 3.09 -0.09 -1.64", "B 1.03 -2.89 -1.81", "B 3.12 -0.08 1.80", "B -1.50 2.99 1.44", "As -1.94 -0.68 3.02", "As 0.34 2.03 -3.10"]}, "in_the_perfect_crystal": {"nearest_atoms": "4 As at 2.30 Å", "ang_off_its_site": 0.0, "host_atoms_that_moved_over_0.3_bonds": 0, "Lowdin_charge_e": 0.28, "moment_added_to_the_cell_muB": 0.0, "relaxation_volume_from_the_cell's_pressure_ang3": 16.9, "atoms": ["Al 0.00 0.00 0.00", "As 1.09 -0.77 1.87", "As 1.09 -0.77 -1.87", "As -2.17 -0.77 0.00", "As 0.00 2.30 0.00", "B 0.01 -0.01 3.44", "B 0.01 -0.01 -3.44", "B -2.99 -0.01 1.72", "B -2.99 -0.01 -1.72", "B -0.99 2.82 1.72", "B -0.99 2.82 -1.72", "B 1.99 2.82 0.00", "B -2.00 -2.82 0.00", "B 2.99 -0.01 1.73", "B 1.00 -2.82 1.73", "B 2.99 -0.01 -1.73", "B 1.00 -2.82 -1.73"]}}, "notes_on_the_results": {"doubts": ["In r²SCAN the clean cell would itself take up charge at that Fermi level, so the neutral line isn't the true reference there."]}, "run_times": ["r²SCAN relaxation of the host alone in the dipole's cell, with a search for lower electronic states, in our DFT code (576 atoms): 33 s on one H100.", "a search of a defect's sites and shapes, with the learned potential PET-MAD, 2 runs (576 atoms): 245 to 330 s each on 16 vCPUs (AMD EPYC 9755).", "r²SCAN relaxation of the defect in the dipole's cell, with a search for lower electronic states, in our DFT code, 14 runs (576 atoms): 20 to 36 s each on one H100.", "relaxations with a learned potential, and not DFT, 6 runs (576 atoms): 4 to 7 s each on one shared H100.", "HSE06 single point of the defect in the dipole's cell, with a search for lower electronic states, in our DFT code (576 atoms): 38 s on one H100.", "HSE06 single point of the host alone in the dipole's cell, with a search for lower electronic states, in our DFT code (576 atoms): 39 s on one H100.", "r²SCAN relaxation of carriers that the clean core traps, in the dipole's cell, with a search for lower electronic states, in our DFT code, 2 runs (576 atoms): 32 to 42 s each on one H100.", "dielectric-dependent r²SCAN hybrid single point of the defect in the dipole's cell, with a search for lower electronic states, in our DFT code (576 atoms): 49 s on one H100.", "dielectric-dependent r²SCAN hybrid single point of the host alone in the dipole's cell, with a search for lower electronic states, in our DFT code (576 atoms): 48 s on one H100.", "r²SCAN relaxation of the host alone in the perfect supercell, with a search for lower electronic states, in our DFT code (576 atoms): 20 s on one H100.", "r²SCAN relaxation of the defect in the perfect supercell, with a search for lower electronic states, in our DFT code, 3 runs (576 atoms): 20 to 26 s each on one H100.", "HSE06 single point of the defect in the perfect supercell, with a search for lower electronic states, in our DFT code (576 atoms): 37 s on one H100.", "HSE06 single point of the host alone in the perfect supercell, with a search for lower electronic states, in our DFT code (576 atoms): 38 s on one H100.", "dielectric-dependent r²SCAN hybrid single point of the defect in the perfect supercell, with a search for lower electronic states, in our DFT code (576 atoms): 53 s on one H100.", "dielectric-dependent r²SCAN hybrid single point of the host alone in the perfect supercell, with a search for lower electronic states, in our DFT code (576 atoms): 47 s on one H100."]}